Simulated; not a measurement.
{"formula": "BaGa2Ge2O8", "space_group": "P2_1/c", "property": "point defect", "of": {"defect": "interstitial O"}, "method": {"name": "HSE06 supercell at one k-point, with the atoms held where r²SCAN left them after a search in PBEsol, and corrected for its size", "program": "VASP 6.6.1, with our DFT code for the band gap and the permittivities, and pydefect 0.10.1 for the correction", "known_error": "This sort of defect wasn't checked systematically, but donors' levels deeper than 0.1 eV were 0.3 eV from measured ones on average, and anion vacancies' 0.5 eV."}, "notes": ["Charges from +2 to −2 were calculated, in a supercell of 104 atoms whose images lie 12.8 Å apart. There, at one mean-value k-point, away from Γ, VASP relaxed 16 defect structures with PBEsol, and then, with r²SCAN, the best at each charge that the defect held. A relaxation stops, often at its first step in the second functional, once it is predicted to gain under 4 meV more in the first or 8 meV in the second, and that gain is counted. One that runs out of steps may have up to 50 meV left. The size correction (after Kumagai and Oba) uses a static permittivity of 7.1 to 7.3 by axis.", "Each charge's spin was chosen at a k-point that splits degenerate levels, and in PBEsol unless another came close there, so a higher one may be the true one. Only its likeliest places were calculated, so a lower one may have been missed. Only the nearest neighbours are listed, so longer bonds may be left out.", "The remaining notes are on the crystal's structure and ground state.", "The gap in r²SCAN is typically 20 to 30% too narrow, by our tests."], "caution": "Some of these results are doubtful; see the notes after them.", "values": {"host_band_gap_eV": 5.32, "stable_charges": [2, 1, 0, -1, -2], "transition_levels": [{"charges": "+2/+1", "above_valence_band_eV": 0.76, "below_conduction_band_eV": 4.56}, {"charges": "+1/0", "above_valence_band_eV": 1.24, "below_conduction_band_eV": 4.08}, {"charges": "0/-1", "above_valence_band_eV": 3.25, "below_conduction_band_eV": 2.07}, {"charges": "-1/-2", "above_valence_band_eV": 3.54, "below_conduction_band_eV": 1.78}]}, "structure": {"cell": {"a": 8.794, "b": 9.954, "c": 9.372, "beta": 90.32}, "sites": [["Ba", "4e", 0.2499, 0.0879, 0.1087], ["Ga", "4e", 0.0712, 0.6919, 0.0615], ["Ga", "4e", 0.4328, 0.0798, 0.7288], ["Ge", "4e", 0.0628, 0.0835, 0.7355], ["Ge", "4e", 0.4386, 0.6961, 0.065], ["O", "4e", 0.006, 0.0771, 0.3027], ["O", "4e", 0.0587, 0.6336, 0.6257], ["O", "4e", 0.0629, 0.1916, 0.5898], ["O", "4e", 0.2447, 0.0879, 0.8137], ["O", "4e", 0.2609, 0.6433, 0.0065], ["O", "4e", 0.4297, 0.1906, 0.5746], ["O", "4e", 0.4411, 0.6363, 0.624], ["O", "4e", 0.4928, 0.0896, 0.2992]], "relaxed_in": "r²SCAN", "starting_structure": "a measured one from the Crystallography Open Database"}, "ground_state": {"method": "r²SCAN", "program": "our DFT code", "energy_above_hull_meV_per_atom": 0, "magnetic_order": "none"}, "notes_on_the_results": {"notes": ["VASP then ran HSE06 on five of the defect's structures and on the perfect cell, with the atoms held. Those are the states that were stable in r²SCAN or might become so, and the hybrid hasn't tested any other charge. The valence-band top is the perfect cell's highest level, moved by r²SCAN's step from its k-point to the true top, and the gap of 5.3 eV is HSE06's by our DFT code.", "As the Fermi level rises through the gap, the defect's charge goes from +2 to +1, then 0, then −1, then −2. (+2/+1) lies 0.76 eV above the valence-band top and 4.56 eV below the conduction-band bottom. (+1/0) lies 1.24 eV above the valence-band top and 4.08 eV below the conduction-band bottom. (0/−1) lies 3.25 eV above the valence-band top and 2.07 eV below the conduction-band bottom. (−1/−2) lies 3.54 eV above the valence-band top and 1.78 eV below the conduction-band bottom.", "Counting from the valence-band top, the study from r²SCAN's energies, in the same gap, has (+2/+1) at 0.61 eV; (+1/0) at 1.25 eV; (0/−1) at 2.94 eV; (−1/−2) at 3.45 eV.", "At a charge of −2, it has 1 Ge at 1.93 Å and 2 Ga at 1.99 Å, and one O atom has moved 0.9 Å away from it. At a charge of −1, with one unpaired electron and 91% of the atoms' spin on two O, it has 1 Ge at 1.88 Å, 2 Ga at 1.97 to 2.24 Å and 1 O at 2.16 Å, and one O atom has moved 1.1 Å away from it. At a charge of 0, it has 1 O at 1.51 Å and 1 Ge at 1.81 Å. At a charge of +1, with one unpaired electron and 72% of the atoms' spin on one O, it has 1 O at 1.41 Å. At a charge of +2, it has 2 O at 1.48 Å.", "At a charge of +2, HSE06 leaves a force of 1.5 eV/Å, net of any in the perfect cell, on an atom, so that state might gain up to some tenths of an eV by relaxing.", "In the study in r²SCAN, the last hole at a charge of +2 is bound hardly more deeply, if at all, than one that traps itself in the perfect crystal, which gains 0.92 eV with its self-interaction avoided. So it may belong or pass to the host, and that charge may not be stable. HSE06 often makes so wide a gap too narrow, by a few tenths of an eV or, in the widest, by over 2 eV, so levels may lie further from one edge or both than is given, and one just inside the true gap may be missed.", "The remaining notes are on the crystal's structure and ground state.", "An estimate puts this formula's other structure higher. It rests on a stored DFT result in our DFT code's r²SCAN+rVV10, shifted by a fit to the scale of our DFT code's r²SCAN. Only the shift depends on a structure that a learned potential relaxed."]}, "run_times": {"this_property": ["Our DFT code, r²SCAN single point (52 atoms, 16 k-points): 18 s on 16 vCPUs (AMD EPYC).", "Our DFT code, HSE06 single point with band energies (52 atoms, 8 k-points, bands at 1 k-point): 3.6 min on 32 vCPUs (AMD EPYC).", "Our DFT code, r²SCAN single point with band energies (52 atoms, 24 k-points, bands at 4 k-points): 23 s on 16 vCPUs (AMD EPYC).", "Our DFT code, r²SCAN DFPT Γ-point phonons, permittivity and Born charges with their ground state (52 atoms, 16 k-points, further k-points of its own for the field's response): 4.8 min on 16 vCPUs (AMD EPYC).", "pydefect, finite-size charge corrections, 19 runs: 2 to 3 s each on 4 vCPUs (AMD EPYC), summing to 51 s.", "Its runs, timed or not, include those on the perfect crystal, and the semilocal search for the defect's structures."]}}